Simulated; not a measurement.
{"formula": "LiFeO2", "space_group": "R-3m", "property": "refractive index and optical absorption", "method": {"name": "r²SCAN+U by independent particles, moved to HSE06's gap, without excitons, local fields, phonons or spin–orbit coupling", "program": "dft", "known_error": "We have no test on magnets, and in our tests on 54 other crystals with direct gaps over 1.2 eV, it missed the refractive index measured below the gap by 3% on average."}, "notes": ["In a magnet one shift for all transitions is crude, and those within an ion's own shell, which colour many such crystals, are missing.", "The onsets share the error of HSE06's gap. In our tests on 44 magnetic insulators of 3d metals, HSE06 missed the measured gap, mostly an edge of absorption, by 0.7 eV on average, and was usually too wide.", "The remaining notes are on the crystal's structure and ground state.", "A real form can lie above another if it is made at high pressure or temperature. DFT can also misrank two forms, as r²SCAN puts rutile above anatase, and hcp Co above bcc.", "In our tests on oxides, the gap in r²SCAN with a U missed measured ones by 0.5 eV on average, and was about as often too wide as too narrow.", "r²SCAN+U can choose the wrong magnetic order, or give one to a crystal that really has none."], "caution": "The crystal's structure or ground state is in some doubt; see the notes after the results.", "values": {"refractive_index_at_long_wavelengths": 2.07, "electronic_permittivity": 4.3, "refractive_index_at_589_nm": 2.15, "refractive_index_at_589_nm_by_polarisation": {"across c": 2.22, "along c": 2.02}, "birefringence_at_long_wavelengths": 0.168, "birefringence_at_589_nm": 0.204, "abbe_number": 17, "onset_of_direct_absorption_at_1_per_μm_eV": 3.8, "onset_above_band_gap_eV": 1.01, "onset_of_direct_absorption_at_10_per_μm_eV": 3.88, "direct_absorption_at_589_nm_per_μm": 0, "efficiency_of_an_ideal_solar_cell_0.5_μm_thick_by_direct_absorption_percent": 1.0}, "measured": ["Measured on LiFeO2 (phase not stated): refractive index 2.4 (at 589 nm).", "Measured on LiFeO2 (phase not stated): refractive index 2.14 (at 589 nm).", "Measured on LiFeO2 (cubic, Fm-3m): refractive index 2.4 (single crystal, at 671 nm)."], "structure": {"cell": {"a": 2.956, "c": 14.511}, "sites": [["Li", "3a", 0, 0, 0], ["Fe", "3b", 0, 0, 0.5], ["O", "6c", 0, 0, 0.2435]], "relaxed_in": "r²SCAN+U (U = 2.5 eV on Fe)", "starting_structure": "a calculated one from the Materials Project"}, "ground_state": {"method": "r²SCAN+U", "program": "dft", "energy_above_hull_meV_per_atom": 27, "magnetic_order": "antiferromagnetic"}, "notes_on_the_results": {"notes": ["Every transition is moved up by 0.96 eV, which makes the least direct gap 3.00 eV, as in HSE06. The band gap in HSE06 is 2.79 eV, and without phonons nothing is absorbed between the two.", "The transition across r²SCAN+U's least direct gap is forbidden or nearly so: its Kane energy 2|p|²/m is under 0.01 eV. The first transition at that point whose mean Kane energy is 1 eV or more lies 1.83 eV higher.", "Direct absorption that is under 1 per μm, but can still matter in a thick piece, begins at the least direct gap of 3.00 eV.", "The polarisations' onsets lie close together: their spread, from where one reaches 1 per μm to where all do, is 0.05 eV.", "Up to 10 eV, the mean ε₂, smoothed by 0.1 eV, has peaks of 4.8 at 4.8 eV, 6.0 at 6.0 eV, 5.1 at 6.9 eV and 3.3 at 9.1 eV.", "Sunlight (AM1.5G) offers 3.2 mA/cm² above the band gap of 2.79 eV, of which a film 500 nm thick on a mirror, with no reflection at its front, absorbs 0.4 by direct transitions. With only the radiative loss of a perfect absorber with that gap, a film's efficiency would be 1.0%.", "The remaining notes are on the crystal's structure and ground state.", "The crystal lies 27 meV per atom above another structure of this formula, one from the Materials Project in space group I4_1/amd."]}, "run_times": {"this_property": ["HSE06 single point with band energies (8 atoms, 98 k-points, bands at 2 k-points, spin-polarised): 16 s on 16 vCPUs (AMD EPYC).", "r²SCAN+U single point with independent-particle optics (8 atoms, 675 k-points, 61 bands, k·p interpolation between the k-points, spin-polarised): 52 s on 4 vCPUs (AMD EPYC).", "r²SCAN+U single point with independent-particle optics (8 atoms, 675 k-points, 1 k-point for the optics, 22 empty bands, spin-polarised): 13 s on 4 vCPUs (AMD EPYC).", "Together these used 8.6 vCPU-minutes."]}}